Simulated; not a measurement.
{"property": "binding energies and charge levels of a defect pair", "host": "monoclinic HfO₂", "formula": "HfO2", "space_group": "P2_1/c", "defect": "Nb on a site of Hf next to a vacancy of O", "symbol": "Nb_Hf–v_O", "method": "The defects' values and the gaps are calculated by DFT, and not measured. The main ones are the hybrid HSE06's, with PBE0's and r²SCAN's beside them where those were obtained. The program is the DFT code, a plane-wave PAW code, at 420 eV, with one mean-value k-point in each supercell. In every functional the cell is held at r²SCAN's lattice, and the host's sites and the distances between them are r²SCAN's. At each charge r²SCAN relaxed many starts in the small cell (sites, bonds made or broken, spins and random moves), and the best of those in the main cell. HSE06 then relaxed the best few at the charges that might be stable, with further starts where a carrier might settle on one atom. PBE0, whose gap is wider, relaxed HSE06's lowest states again. Charged cells have Kumagai and Oba's correction (Phys. Rev. B 89, 195205), by our own code, with the static permittivity. Band edges are the perfect crystal's in the same functional, a hybrid's from a coarse mesh plus r²SCAN's change to a fine one, and they aren't shifted to the measured gap. As a check of the size, r²SCAN's lowest structures were relaxed again in the large cell. There is no spin–orbit coupling, dispersion term or vibrational energy. Each run's spin is collinear and fixed. Open shells with no net spin were tried only on dangling bonds in a covalent crystal, or where some moments had turned over by themselves. Holes on separate anions were mostly tried only with parallel spins, so their net spin is undecided.", "known_error": "Against 60 measured levels of pairs, most of them in Si and none a deep one in an oxide, this method's HSE06 missed by 0.09 eV on average and by at most 0.42, so close levels or spins may be in the wrong order, and 14 of the 60 came out metastable or at or beyond a band's edge. Against 18 measured binding energies HSE06 missed by 0.21 eV on average and by at most 0.74, nearly always binding too strongly. Other functionals' values weren't checked against measurements. Levels in wide-gap oxides and nitrides are probably less sure, since they move with the share of exact exchange. The large cell moved about 95% of r²SCAN's levels and bindings by 0.09 eV or less, though it tends to move a layered host's further. Searching 61 defects again, with three times the random moves, found a lower state in HSE06 for 5 of them, by 0.2 to 0.5 eV, and at 7 of 183 stable charges.", "definitions": "The two parts are nearest neighbours of their kinds of site, and an interstitial lies beside its partner or on an atom beside it. A binding energy is the separate parts' energy less the pair's, so it's positive where they attract. At a fixed charge the parts share it in the cheapest way that their counted states allow, which may leave a hole (h⁺) or an electron (e⁻) to the crystal. At a given Fermi level each has its own stable charge, and electrons come and go at that level. A neutral defect is the lowest of its neutral state and its charged ones with their carriers given to the crystal, at the band's edge or self-trapped. Each charge has the lowest sites, shape and spin that were found for it, so a level may join states on unlike sites. Levels are thermodynamic. Stable charges, structures and unlabelled values are HSE06's. A level at or just beyond an edge is of a localised state, and may lie inside the real gap, above all where HSE06's is too narrow. Another functional's values are for the same charges, from its own valence band, and may lie outside its own gap. They're left out where no such state was obtained in it, or its lowest isn't counted. A state isn't counted if a carrier has over 30% of its weight spread on the far half of the atoms, so shallow, hydrogen-like levels are missing, and such a donor or acceptor shows as charged across the gap. Nor is one in which the host breaks down at an extreme charge, by joining its anions with more holes than the parts bring or by further atoms leaving their sites, though most that have a milder charge's shape do count, as do most pairs with v_O at +2. Such states weren't searched in full. A state's energy is its cell's less the perfect cell's, with its electrons exchanged at the valence band's top and no reservoir for its atoms. Its nearest atoms are in Å from its middle. An atom's moment is the spin in its share of the cell, which can be a neighbour's dangling bond's. A small v is a vacancy.", "notes_with_values_in_HSE06_unless_they_name_another_method": ["Some of these results are doubtful; see the notes after them."], "band_gap_eV": {"HSE06": 5.69, "PBE0": 6.45, "r2SCAN": 4.59}, "binding_energies": {"at_fixed_charge": [{"reaction": "Nb_Hf(+1) + v_O(+2) → Nb_Hf–v_O(+3)", "binding_eV": {"HSE06": -0.35, "PBE0": -0.35, "r2SCAN": -0.36, "r2SCAN_in_the_large_cell": -0.38}}, {"reaction": "Nb_Hf(+1) + v_O(+1) → Nb_Hf–v_O(+2)", "binding_eV": {"HSE06": 0.23, "PBE0": 0.23, "r2SCAN": 0.2, "r2SCAN_in_the_large_cell": 0.19}}, {"reaction": "Nb_Hf(0) + v_O(+1) → Nb_Hf–v_O(+1)", "binding_eV": {"HSE06": 0.47, "PBE0": 0.47, "r2SCAN": 0.59, "r2SCAN_in_the_large_cell": 0.58}}, {"reaction": "Nb_Hf(0) + v_O(0) → Nb_Hf–v_O(0)", "binding_eV": {"HSE06": 0.62, "PBE0": 0.61, "r2SCAN": 0.69, "r2SCAN_in_the_large_cell": 0.69}}, {"reaction": "Nb_Hf(-1) + v_O(0) → Nb_Hf–v_O(-1)", "binding_eV": {"HSE06": 0.53, "PBE0": 0.52, "r2SCAN": 0.59, "r2SCAN_in_the_large_cell": 0.58}}, {"reaction": "Nb_Hf(-1) + v_O(-1) → Nb_Hf–v_O(-2)", "binding_eV": {"HSE06": 0.47, "PBE0": 0.47, "r2SCAN": 0.56, "r2SCAN_in_the_large_cell": 0.53}}, {"reaction": "Nb_Hf(-1) + v_O(-2) → Nb_Hf–v_O(-3)", "binding_eV": {"HSE06": 0.6, "PBE0": 0.6, "r2SCAN": 0.66, "r2SCAN_in_the_large_cell": 0.62}}], "by_fermi_level_in_HSE06": [{"fermi_level": "the host's own trapped hole's", "reaction": "Nb_Hf(+1) + v_O(+2) → Nb_Hf–v_O(+3)", "binding_eV": {"HSE06": -0.35}}, {"fermi_level": "mid-gap", "reaction": "Nb_Hf(+1) + v_O(+2) → Nb_Hf–v_O(+3)", "binding_eV": {"HSE06": -0.35}}, {"fermi_level": "the conduction band's bottom", "reaction": "Nb_Hf(-1) + v_O(-2) → Nb_Hf–v_O(-3)", "binding_eV": {"HSE06": 0.6}}], "between_neutral_defects_in_HSE06": {"binding_eV": {"HSE06": 0.62}, "with_their_carriers_in_the_crystal": []}, "further_apart_in_r2SCAN": {"charge": 3, "about": "Some pairings beyond nearest neighbours, on the nearest pair's kinds of site, each relaxed once at its spin, with no search. A negative energy means that it's bound more strongly.", "pairings": [{"sites_apart_Å": 3.57, "energy_above_the_nearest_pair_eV": {"r2SCAN": -0.02}}, {"sites_apart_Å": 3.73, "energy_above_the_nearest_pair_eV": {"r2SCAN": -0.05}}, {"sites_apart_Å": 3.92, "energy_above_the_nearest_pair_eV": {"r2SCAN": 0.02}}, {"sites_apart_Å": 4.28, "energy_above_the_nearest_pair_eV": {"r2SCAN": -0.09}}, {"sites_apart_Å": 4.52, "energy_above_the_nearest_pair_eV": {"r2SCAN": -0.07}}, {"sites_apart_Å": 4.77, "energy_above_the_nearest_pair_eV": {"r2SCAN": -0.07}}, {"sites_apart_Å": 4.87, "energy_above_the_nearest_pair_eV": {"r2SCAN": -0.09}}, {"sites_apart_Å": 4.98, "energy_above_the_nearest_pair_eV": {"r2SCAN": -0.08}}]}}, "stable_charges_in_HSE06": [3, 2, 1, 0, -1, -2, -3], "charge_transition_levels": [{"transition": "(+3/+2)", "above_valence_band_eV": {"HSE06": 3.05, "PBE0": 3.43, "r2SCAN": 2.29, "r2SCAN_in_the_large_cell": 2.28}, "below_conduction_band_in_HSE06_eV": 2.64}, {"transition": "(+2/+1)", "above_valence_band_eV": {"HSE06": 3.51, "PBE0": 3.89, "r2SCAN": 2.77, "r2SCAN_in_the_large_cell": 2.76}, "below_conduction_band_in_HSE06_eV": 2.18}, {"transition": "(+1/0)", "above_valence_band_eV": {"HSE06": 3.87, "PBE0": 4.26, "r2SCAN": 3.2, "r2SCAN_in_the_large_cell": 3.19}, "below_conduction_band_in_HSE06_eV": 1.81}, {"transition": "(0/-1)", "above_valence_band_eV": {"HSE06": 4.61, "PBE0": 4.99, "r2SCAN": 3.86, "r2SCAN_in_the_large_cell": 3.87}, "below_conduction_band_in_HSE06_eV": 1.08}, {"transition": "(-1/-2)", "above_valence_band_eV": {"HSE06": 5.38, "PBE0": 5.78, "r2SCAN": 4.5, "r2SCAN_in_the_large_cell": 4.52}, "below_conduction_band_in_HSE06_eV": 0.31}, {"transition": "(-2/-3)", "above_valence_band_eV": {"HSE06": 5.51, "PBE0": 5.91, "r2SCAN": 4.65, "r2SCAN_in_the_large_cell": 4.67}, "below_conduction_band_in_HSE06_eV": 0.18}], "parts_alone": {"Nb_Hf": {"stable_charges_in_HSE06": [1, 0, -1], "charge_transition_levels": [{"transition": "(+1/0)", "above_valence_band_eV": {"HSE06": 3.75, "PBE0": 4.13, "r2SCAN": 3.15, "r2SCAN_in_the_large_cell": 3.15}, "below_conduction_band_in_HSE06_eV": 1.94}, {"transition": "(0/-1)", "above_valence_band_eV": {"HSE06": 4.51, "PBE0": 4.9, "r2SCAN": 3.76, "r2SCAN_in_the_large_cell": 3.76}, "below_conduction_band_in_HSE06_eV": 1.17}]}, "v_O": {"stable_charges_in_HSE06": [2, 1, 0, -1, -2], "charge_transition_levels": [{"transition": "(+2/+1)", "above_valence_band_eV": {"HSE06": 3.63, "PBE0": 4.01, "r2SCAN": 2.85, "r2SCAN_in_the_large_cell": 2.85}, "below_conduction_band_in_HSE06_eV": 2.05}, {"transition": "(+1/0)", "above_valence_band_eV": {"HSE06": 4.02, "PBE0": 4.4, "r2SCAN": 3.3, "r2SCAN_in_the_large_cell": 3.3}, "below_conduction_band_in_HSE06_eV": 1.67}, {"transition": "(0/-1)", "above_valence_band_eV": {"HSE06": 5.32, "PBE0": 5.72, "r2SCAN": 4.47, "r2SCAN_in_the_large_cell": 4.47}, "below_conduction_band_in_HSE06_eV": 0.37}, {"transition": "(-1/-2)", "above_valence_band_eV": {"HSE06": 5.64, "PBE0": 6.05, "r2SCAN": 4.76, "r2SCAN_in_the_large_cell": 4.76}, "below_conduction_band_in_HSE06_eV": 0.05}]}}, "states": [{"method": "HSE06", "charge": 3, "stable_for_fermi_levels_eV": [0.0, 3.05], "net_spin_μB": 0, "structure": "One Nb lies on a 7-fold site of Hf, with 6 O at 1.88 to 2.18 Å. A 3-fold site of O is empty, 2.30 Å from the Nb.", "energy_eV": {"HSE06": 11730.757}, "of_which_Kumagai_Oba_correction_eV": 0.431, "nearest_atoms": ["Nb -0.38 -0.36 -1.02", "O 1.20 -1.21 -0.46", "O -0.98 -1.70 -2.28", "O 0.76 1.12 -1.51", "O -1.45 0.75 0.20", "O -1.49 0.73 -2.49", "O -1.38 -1.80 0.28", "Hf 2.30 -0.79 1.36", "Hf -0.89 2.05 1.84", "O 0.04 1.05 3.42", "O 0.90 -2.08 2.04", "O 0.95 2.85 1.93", "O 3.14 0.80 0.11", "O 2.77 0.72 2.70"], "next_state_found": {"method": "HSE06", "higher_by_eV": {"HSE06": 0.07}, "net_spin_μB": 0, "structure": "One Nb lies on a 7-fold site of Hf, with 6 O at 1.90 to 2.07 Å. A 3-fold site of O is empty, 2.29 Å from the Nb."}}, {"method": "HSE06", "charge": 2, "stable_for_fermi_levels_eV": [3.05, 3.51], "net_spin_μB": 1, "structure": "One Nb lies on a 7-fold site of Hf, with 6 O at 1.91 to 2.23 Å. A 3-fold site of O is empty, 2.23 Å from the Nb. Its largest moments, in μB, are 0.53 on Nb and 0.11 on Hf.", "energy_eV": {"HSE06": 11733.807}, "of_which_Kumagai_Oba_correction_eV": 0.106, "nearest_atoms": ["Nb -0.36 -0.34 -1.00", "O 0.77 1.12 -1.51", "O 1.29 -1.32 -0.56", "O -1.01 -1.76 -2.27", "O -1.68 0.80 0.12", "O -1.51 0.72 -2.51", "Hf 2.21 -0.80 1.29", "Hf -0.91 1.98 1.77", "O -1.42 -1.83 0.28", "O 0.01 1.05 3.41", "O 0.87 -2.13 2.01", "O 0.92 2.84 1.91", "O 2.74 0.70 2.66", "O 3.14 0.79 0.07"], "next_state_found": {"method": "HSE06", "higher_by_eV": {"HSE06": 0.15}, "net_spin_μB": 1, "structure": "One Nb lies on a 7-fold site of Hf, with 6 O at 1.91 to 2.14 Å. A 3-fold site of O is empty, 2.25 Å from the Nb. Its largest moments, in μB, are 0.77 on Nb."}}, {"method": "HSE06", "charge": 1, "stable_for_fermi_levels_eV": [3.51, 3.87], "net_spin_μB": 0, "structure": "One Nb lies on a 7-fold site of Hf, with 6 O at 1.92 to 2.24 Å. A 4-fold site of O is empty, 2.18 Å from the Nb.", "energy_eV": {"HSE06": 11737.317}, "of_which_Kumagai_Oba_correction_eV": -0.041, "nearest_atoms": ["Nb 0.79 -0.54 -0.52", "O 1.93 0.86 -1.15", "O 2.43 -1.68 -0.14", "O 0.15 -2.00 -1.83", "O 1.48 0.07 1.36", "O -0.35 0.46 -2.03", "Hf -1.44 2.03 -0.93", "O -0.29 -2.07 0.73", "Hf 0.40 1.58 2.14", "Hf -1.89 -1.06 1.72", "O -0.35 2.95 0.72", "O -1.19 0.47 3.02", "O -3.12 0.91 -1.19", "O -3.54 0.12 1.40", "O -2.62 -1.68 -0.16"], "next_state_found": {"method": "HSE06", "higher_by_eV": {"HSE06": 0.11}, "net_spin_μB": 0, "structure": "One Nb lies on a 7-fold site of Hf, with 6 O at 1.94 to 2.25 Å. A 4-fold site of O is empty, 2.21 Å from the Nb."}}, {"method": "HSE06", "charge": 0, "stable_for_fermi_levels_eV": [3.87, 4.61], "net_spin_μB": 1, "structure": "One Nb lies on a 7-fold site of Hf, with 6 O at 2.03 to 2.24 Å. A 4-fold site of O is empty, 2.08 Å from the Nb. Its largest moments, in μB, are 0.79 on Nb.", "energy_eV": {"HSE06": 11741.192}, "of_which_Kumagai_Oba_correction_eV": 0, "nearest_atoms": ["Nb 0.76 -0.53 -0.48", "O 2.00 0.89 -1.24", "O 1.50 0.04 1.36", "O 2.51 -1.69 -0.19", "Hf -1.38 2.00 -0.95", "O 0.16 -2.03 -1.91", "O -0.33 0.45 -2.08", "O -0.27 -2.13 0.71", "Hf 0.40 1.57 2.08", "Hf -1.84 -1.05 1.67", "O -0.31 2.98 0.69", "O -1.17 0.46 3.00", "O -3.10 0.90 -1.22", "O -3.52 0.09 1.37", "O -2.60 -1.69 -0.21"], "next_state_found": {"method": "HSE06", "higher_by_eV": {"HSE06": 0.19}, "net_spin_μB": 1, "structure": "One Nb lies on a 7-fold site of Hf, with 6 O at 2.02 to 2.30 Å. A 3-fold site of O is empty, 2.00 Å from the Nb. Its largest moments, in μB, are 0.97 on Nb and -0.10 on Hf."}}, {"method": "HSE06", "charge": -1, "stable_for_fermi_levels_eV": [4.61, 5.38], "net_spin_μB": 2, "structure": "One Nb lies on a 7-fold site of Hf, with 6 O at 2.12 to 2.26 Å. A 4-fold site of O is empty, 2.00 Å from the Nb. Its largest moments, in μB, are 1.47 on Nb.", "energy_eV": {"HSE06": 11745.798}, "of_which_Kumagai_Oba_correction_eV": 0.221, "nearest_atoms": ["Nb 0.72 -0.52 -0.45", "Hf -1.33 1.97 -0.95", "O 1.60 0.10 1.37", "O 2.04 0.94 -1.27", "O 2.55 -1.70 -0.21", "Hf -1.79 -1.03 1.63", "Hf 0.43 1.57 2.05", "O -0.26 -2.19 0.68", "O -0.33 0.47 -2.15", "O 0.18 -2.09 -1.98", "O -0.26 3.00 0.67", "O -1.14 0.46 2.99", "O -3.08 0.90 -1.24", "O -3.50 0.08 1.35", "O -2.59 -1.72 -0.22"], "next_state_found": {"method": "HSE06", "higher_by_eV": {"HSE06": 0.14}, "net_spin_μB": 2, "structure": "One Nb lies on a 7-fold site of Hf, with 6 O at 2.08 to 2.30 Å. A 4-fold site of O is empty, 2.12 Å from the Nb. Its largest moments, in μB, are 1.40 on Nb, 0.10 on O and 0.10 on O."}}, {"method": "HSE06", "charge": -2, "stable_for_fermi_levels_eV": [5.38, 5.51], "net_spin_μB": 1, "structure": "One Nb lies 0.33 Å from a 7-fold site of Hf, with 6 O at 2.08 to 2.36 Å. A 4-fold site of O is empty, 1.84 Å from the Nb. Its largest moments, in μB, are 0.80 on Nb.", "energy_eV": {"HSE06": 11751.176}, "of_which_Kumagai_Oba_correction_eV": 0.62, "nearest_atoms": ["Nb 0.67 -0.48 -0.40", "Hf -1.23 1.88 -0.96", "O 1.68 0.05 1.34", "Hf -1.71 -1.05 1.56", "Hf 0.46 1.52 1.95", "O 2.10 0.90 -1.32", "O -0.19 -2.25 0.62", "O -0.28 0.43 -2.23", "O 2.62 -1.73 -0.27", "O 0.20 -2.12 -2.02", "O -1.10 0.44 2.95", "O -0.23 3.03 0.64", "O -3.02 0.84 -1.29", "O -3.45 0.04 1.31"], "next_state_found": {"method": "HSE06", "higher_by_eV": {"HSE06": 0.11}, "net_spin_μB": 1, "structure": "One Nb lies on a 7-fold site of Hf, with 6 O at 2.13 to 2.33 Å. A 4-fold site of O is empty, 1.89 Å from the Nb. Its largest moments, in μB, are 1.07 on Nb and -0.13 on Hf."}}, {"method": "HSE06", "charge": -3, "stable_for_fermi_levels_eV": [5.51, 5.69], "net_spin_μB": 2, "structure": "One Nb lies 0.55 Å from a 7-fold site of Hf, with 5 O at 2.10 to 2.75 Å and 1 Hf at 2.78 Å. A 3-fold site of O is empty, 1.60 Å from the Nb. Its largest moments, in μB, are 1.48 on Nb and 0.12 on Hf.", "energy_eV": {"HSE06": 11756.684}, "of_which_Kumagai_Oba_correction_eV": 1.153, "nearest_atoms": ["Nb -0.33 -0.24 -0.69", "Hf -0.79 1.62 1.32", "Hf 1.98 -0.79 0.93", "O 1.38 -1.44 -0.94", "O 0.76 1.11 -1.98", "O -2.23 0.81 -0.19", "O -1.49 -2.03 -0.02", "O -0.06 1.06 3.24", "O -1.11 -1.93 -2.72", "O -1.65 0.74 -2.97", "O 0.91 2.82 1.66", "O 0.90 -2.37 1.68", "O 2.71 0.65 2.36"], "next_state_found": {"method": "HSE06", "higher_by_eV": {"HSE06": 0.01}, "net_spin_μB": 0, "structure": "One Nb lies 0.62 Å from a 7-fold site of Hf, with 4 O at 2.07 to 2.21 Å and 2 Hf at 2.70 to 2.81 Å. A 3-fold site of O is empty, 1.52 Å from the Nb."}}, {"method": "HSE06", "charge": -4, "stable_for_fermi_levels_eV": null, "net_spin_μB": 1, "structure": "One Nb lies 0.64 Å from a 7-fold site of Hf, with 4 O at 2.13 to 2.28 Å and 2 Hf at 2.68 to 2.70 Å. A 3-fold site of O is empty, 1.51 Å from the Nb. Its largest moments, in μB, are 0.61 on Nb and 0.12 on Hf.", "energy_eV": {"HSE06": 11762.394}, "of_which_Kumagai_Oba_correction_eV": 1.901}, {"method": "HSE06", "charge": -5, "stable_for_fermi_levels_eV": null, "net_spin_μB": 0, "structure": "One Nb lies 0.66 Å from a 7-fold site of Hf, with 4 O at 2.17 to 2.33 Å and 2 Hf at 2.59 to 2.68 Å. A 3-fold site of O is empty, 1.51 Å from the Nb.", "energy_eV": {"HSE06": 11768.639}, "of_which_Kumagai_Oba_correction_eV": 2.813}], "search": {"charges_tried": [-5, -4, -3, -2, -1, 0, 1, 2, 3, 4], "r2SCAN_relaxations_in_the_small_cell": 525, "r2SCAN_relaxations_in_the_main_cell": 60, "HSE06_relaxations": 34}, "host_crystal": {"lattice": "relaxed in r²SCAN", "primitive_cell_Å": ["5.1140 0.0000 -0.0063", "0.0000 5.1815 0.0000", "-0.8642 0.0000 5.2243"], "atoms_Å": ["Hf 0.8923 0.2168 1.5230", "Hf 3.3574 4.9648 3.6950", "Hf 3.7896 2.8075 1.0828", "Hf 0.4602 2.3740 4.1351", "O -0.1845 3.8465 2.7241", "O 4.4343 1.3350 2.4938", "O 4.0022 1.2557 5.1060", "O 0.2476 3.9258 0.1120", "O 1.6318 0.8613 3.4243", "O 2.6180 4.3202 1.7937", "O 2.1859 3.4521 4.4058", "O 2.0639 1.7294 0.8121"], "static_permittivity_in_r2SCAN_xx_yy_zz": [19.8, 18.3, 15.0], "supercells": {"small": {"atoms": 96, "nearest_image_Å": 10.6}, "main": {"atoms": 144, "nearest_image_Å": 12.4, "matrix": [[-1, 2, -1], [1, 2, 1], [2, -1, -1]], "k_point": [0.23, -0.23, -0.208]}, "large": {"atoms": 288, "nearest_image_Å": 15.9}}}, "notes_on_the_results": {"notes_with_values_in_HSE06_unless_they_name_another_method": ["Nb_Hf–v_O(-3) has another spin within 0.1 eV, so its spin is undecided.", "v_O(-2) has another spin within 0.1 eV, so its spin is undecided.", "In HSE06 the host traps a hole by itself, 0.10 eV from the band's edge, so a further one that a defect holds no more than 0.05 eV deeper isn't counted."]}, "run_times": ["search of many r²SCAN relaxations, four at a time, in the small cell, 15 runs (95 to 96 atoms): 1,772 to 5,097 s each on 16 vCPUs (AMD EPYC, Intel Xeon).", "r²SCAN relaxation, in the main cell, 69 runs: 78 to 613 s each on 8 vCPUs (AMD EPYC, Intel Xeon).", "HSE06 band edges, in the primitive cell (12 atoms): 17 s on 32 vCPUs (AMD EPYC).", "r²SCAN band edges, in the primitive cell, 2 runs (12 atoms): 8 to 42 s each on 32 vCPUs (AMD EPYC).", "HSE06 relaxation, in the main cell, 35 runs: 7 to 22 s each on one H100.", "r²SCAN relaxation, in the large cell: 94 s on 32 vCPUs (AMD EPYC).", "r²SCAN relaxation, in the large cell, 8 runs: 8 to 15 s each on one H100.", "PBE0 relaxation, in the main cell, 9 runs: 7 to 20 s each on one H100.", "PBE0 band edges, in the primitive cell (12 atoms): 15 s on 32 vCPUs (AMD EPYC)."]}